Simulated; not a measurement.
{"formula": "Sm2Zn6Ge3", "space_group": "P-62m", "property": "surface energy and work function", "of": {"face": "(0 0 0 1)", "terminations": ["Zn3Ge3, with Sm2Zn3 at 2.02 Å beneath it as cut", "Sm2Zn3, with Zn3Ge3 at 2.02 Å beneath it as cut"]}, "method": {"name": "r²SCAN on a slab", "program": "our DFT code", "known_error": "In our r²SCAN tests, work functions were 0.2 eV too low on average and up to 0.7 (37 faces of 16 crystals), and five elements' mean surface energies within 21% of measurement; compounds' are untested."}, "notes": ["The surface stress is rough: in our test on one face of a metal, it went from 0.8 to 1.9 N/m with the mesh and the thickness.", "The cut breaks 12.1 Sm–Ge (3.10 Å), 12.1 Sm–Zn (3.38 Å), 12.1 Zn–Zn (2.78 Å) and 6.1 Zn–Ge (2.50 Å) bonds per nm², for the two new faces together.", "The slab's two sides differ, so its energy and stress are their means, and any pair of numbers is in the order of the terminations.", "The slab is bare and stoichiometric. A learned potential (PET-OMat) chose its cut and starting positions, from which r²SCAN relaxed it, with its middle held. A reconstruction may have been missed, and no other thickness was tried.", "The remaining notes are on the crystal's structure and ground state.", "Sm is calculated as trivalent, with its 4f electrons held in the core, so their moment and levels are left out. Its PAW file is pslibrary's, regenerated with an added f projector that was set by agreement with VASP."], "values": {"mean_surface_energy_J_per_m2": 1.32, "work_function_eV": [4.97, 3.7], "mean_tensile_surface_stress_averaged_over_directions_N_per_m": 1.5, "outer_atoms_move_out_from_slab_middle_A": [{"Zn": 0.05, "Ge": 0.14}, {"Sm": -0.12, "Zn": 0.05}]}, "structure": {"cell": {"a": 7.56, "c": 4.04}, "sites": [["Sm", "2c", "1/3", "2/3", 0], ["Zn", "3f", 0.1893, 0, 0], ["Zn", "3g", 0.7121, 0, 0.5], ["Ge", "3g", 0.3832, 0, 0.5]], "relaxed_in": "r²SCAN", "starting_structure": "a measured one from the Crystallography Open Database", "slab": {"atoms": 33, "thickness_A": 12.1, "surface_cell": {"a": 7.56, "b": 7.56, "gamma": 120.0}}}, "ground_state": {"method": "r²SCAN", "program": "our DFT code", "energy_above_hull_meV_per_atom": 0, "magnetic_order_without_4f_moments": "none"}, "run_times": {"this_property": ["The learned potential PET-OMat, first guess at the structure, which DFT may not use (11 atoms): 8 s on 4 vCPUs (AMD EPYC).", "The learned potential PET-OMat, screening and relaxations of candidate slabs, 3 runs (at most 112 atoms): from 49 s (1 face) to 6.0 min (11 faces) on 16 vCPUs (AMD EPYC), summing to 7.7 min.", "Our DFT code, r²SCAN relaxation in a fixed cell, 5 runs (cell with vacuum): from 38 s (22 atoms, 45 k-points, 6 steps) to 15 min (88 atoms, 15 k-points, 11 steps) on 16 vCPUs, summing to 20 min.", "Our DFT code, r²SCAN single point, 8 runs: from 42 s (33 atoms, 64 k-points, cell with vacuum) to 8.7 min (88 atoms, 28 k-points, cell with vacuum) on 16 vCPUs, summing to 17 min.", "Our DFT code, r²SCAN single point, 2 runs (11 atoms): 39 s (1,088 k-points) and 1.8 min (1,120 k-points) on 4 vCPUs (Intel Xeon).", "Together these used 12 vCPU-hours.", "These runs were for 5 cuts of its faces together."]}}